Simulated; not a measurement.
{"formula": "C", "space_group": "P6_3/mmc", "property": "plasma frequency and Fermi velocity", "method": {"name": "r²SCAN+rVV10", "program": "The DFT code and BoltzTraP2 26.3.1", "known_error": "In our tests on 28 metals, its plasma frequencies missed the measured ones by 13% in the median and were mostly too high, most of all in the magnets Fe and FeSn, at 1.7 and 2.6 times the measured."}, "notes": ["The remaining notes are on the crystal's structure and ground state.", "A crystal with this formula and space group has been made, but this one began from another, predicted structure, and needn't have the same arrangement of atoms."], "caution": "Some of these results are doubtful; see the notes after them.", "values": {"plasma_frequency_eV": null, "rms_fermi_velocity_1e5_m_per_s": null, "resistivity_times_mean_free_path_1e-16_ohm_m2": null}, "structure": {"cell": {"a": 2.455, "c": 20.453}, "sites": [["C", "2b", 0, 0, 0.25], ["C", "2c", "1/3", "2/3", 0.25], ["C", "4f", "1/3", "2/3", 0.0867], ["C", "4f", "1/3", "2/3", 0.5867]], "relaxed_in": "r²SCAN+rVV10", "starting_structure": "a calculated one from the Alexandria database"}, "ground_state": {"method": "r²SCAN+rVV10", "program": "dft", "energy_above_hull_meV_per_atom": 4, "magnetic_order": "none"}, "notes_on_the_results": {"notes": ["The sums over the Fermi surface are at 300 K, without spin–orbit coupling. The plasma frequency is Drude's, unscreened. All electrons are taken to have one mean free path λ, which isn't calculated. Correlations that make electrons heavier are left out. The figures below failed a check, so they are only a guide, and aren't given as values.", "The plasma frequency is 1.03 eV in the ab plane and 0.08 along c, with a root mean square of 0.85. The root-mean-square velocity is 4.15 × 10⁵ m/s. On their own k-mesh, these sums have 0.014 states per eV and atom at the Fermi level.", "The resistivity times λ is 223 × 10⁻¹⁶ Ω m² in the ab plane and 17000 along c, with a harmonic mean of 333. A product of over 999 isn't given as a value, since it is only rough, and the k-mesh's noise can make it far too low.", "With under 0.02 states per eV and atom at the Fermi level the sums are unsure, since the k-meshes may miss or misjudge such small pockets of carriers. The valence and conduction bands overlap by next to nothing, if at all, so the number of carriers depends strongly on the temperature.", "These figures aren't settled: between the two densest k-meshes that were used, the lowest, the middle and the highest plasma frequency differ by 0.01, 0.14 and 0.14 eV, and their root mean square by 14%.", "A plasma frequency under 0.2 eV may be mostly the k-mesh's noise.", "These figures fail our check of the slopes at some points, where the interpolated ones are about 18% too shallow.", "The remaining notes are on the crystal's structure and ground state.", "The crystal's relaxation moved far from the starting structure.", "The ground state's bands, in r²SCAN+rVV10, touch or overlap only slightly, and that functional can close a real gap.", "r²SCAN+rVV10 puts another form of this element lower, and its energy above the hull is measured from that."]}, "run_times": {"this_property": ["r²SCAN+rVV10 single point with band energies (12 atoms, 338 k-points, bands at 80 k-points): 10 s on 4 vCPUs (AMD EPYC).", "r²SCAN+rVV10 single point with band energies, 23 runs (12 atoms, 338 k-points): from 6 s (bands at 320 k-points) to 19 s (bands at 1,786 k-points) on 16 vCPUs (AMD EPYC), summing to 4.5 min.", "BoltzTraP2, band interpolation and Boltzmann transport, 5 runs (12 atoms): from 9 s (8 bands, 225 irreducible k-points) to 89 s (8 bands, 2,470 irreducible k-points) on 4 vCPUs, summing to 2.2 min.", "BoltzTraP2, band interpolation and Boltzmann transport, 2 runs (12 atoms, 8 bands): 6.0 min (6,804 irreducible k-points) and 27 min (14,283 irreducible k-points) on 32 vCPUs (AMD EPYC).", "Together these used 19 vCPU-hours."]}}